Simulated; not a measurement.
{"material": "amorphous SiO₂/largely crystalline HfO₂ with an oxide layer of 75% Sn and 25% Ge", "family": "dipole layers between amorphous silica and largely crystalline hafnia", "design": {"dopant": "Sn", "codopant": "Ge", "share": 25}, "added_cations_1e14_per_cm2": {"Ge": 1.81, "Sn": 5.44}, "method": "Learned potentials made this structure. NEP89 quenched the two films, and PET-MAD relaxed them, and then, with every mass set to 25 u, melted the middle of the stack at 5000 K, held it at 3200 K for 4.5 ps, cooled it to 1400 K in 9 ps and then to 100 K, and relaxed it. r²SCAN at 500 eV (PAW, Γ point, dipole correction) then relaxed it for up to 12 steps, towards 0.12 eV/Å. Atoms tagged 0 stayed where the potentials put them, and those tagged 2 moved as one body. The undoped stacks' and crystalline oxides' values were calculated beforehand in the DFT code, with the same PAW files. A threshold shift is the vacuum step of a blank, which is the same stack with a layer of HfO₂, less this stack's.", "check_against_measurements": "This method missed its check: for six elements, differences between mean shifts were 0.32 V off, where 0.25 was allowed and predicting no change gives 0.44. That supports a large change's direction, and not its size. The other quantities are unchecked. No measured shift was compared for Ge. No measured shift was compared for Sn.", "limits": "There is no silicon channel, gate metal or fixed charge, and the layer was put at the interface by hand. The potentials have no explicit long-range electrostatics. PET-MAD's energies favour large dipoles more than r²SCAN's do, so it probably exaggerates differences between layers. The slab's free faces can set its gap. The melt's height is fixed by an assumed volume for each oxide, which the added thickness mostly repeats.", "note": "This is one small glass. Its step scatters from glass to glass by 0.6 to 1.2 V, depending on the layer, so only the mean of many is a prediction. A state's shares are as the DFT code divides it among the atoms, and another division would give other shares.", "zero_of_the_shifts": "The blank only adds HfO₂ to HfO₂, which should shift nothing, yet its vacuum step lies 0.26 ± 0.05 V from that of the stack with no layer, for an unknown cause. So the zero of these shifts is unsure by about that much, and those from the blank were mostly more negative than the measured ones.", "threshold_shift_of_all_cells_V": {"mean": 0.03, "standard_error": 0.074, "cells": 123, "mean_from_the_stack_with_no_layer": 0.295}, "r2SCAN": {"vacuum_step_hafnia_less_silica_eV": -2.567, "slab_gap_eV": 0.345, "highest_filled_state_shares": {"O": 0.93, "Si": 0.07, "Hf": 0.0, "Ge": 0.0, "Sn": 0.0}, "lowest_empty_state_shares": {"O": 0.57, "Si": 0.01, "Hf": 0.08, "Ge": 0.03, "Sn": 0.31}, "threshold_shift_V": 1.022, "largest_force_left_eV_per_angstrom": 0.067, "dopants": {"Ge": {"effective_coordination_number": 3.94, "oxygen_bond_angstrom": 1.756, "share_of_its_oxygens_on_Si": 0.12, "share_of_its_oxygens_on_Hf": 0.25}, "Sn": {"effective_coordination_number": 4.78, "oxygen_bond_angstrom": 2.014, "share_of_its_oxygens_on_Si": 0.41, "share_of_its_oxygens_on_Hf": 0.44}}, "Si_O_Si_bridges": 42, "oxygens_on_one_Si": 12, "O_O_bonds": 0}, "structure_from_the_learned_potentials": {"cell_angstrom": [10.5, 10.5, 29.0], "elements": "O Si Si Si O O O Si O O O O O O O Si O O Si Si O O Si O O Si O O Si O Si O Si O Si O O O Si O O O O O Si Si O O O Si O O O O Si O O Si O O O O O Si O Si O Si Si Si O O O O O Hf O Hf O O Hf Hf Hf Hf Hf O O O Hf O O O O Hf O Hf O O O O O O O O O O O O O Hf O Hf Hf O Hf Hf O O O O Hf Hf O O O Hf O O Hf O Hf Hf Hf O O O Hf O O O O Hf O O O O Ge O Sn Ge O O Sn O Sn O O Sn O O Sn O O O O O O Sn", "tags": "111010100110101011000100100011101000011111101111011010101000010100111010111121111111212121222221221212221222122122211111211122211122221122122121111111111111111111111111", "positions_angstrom": [[9.961, 8.578, 12.058], [6.205, 7.873, 11.922], [10.482, 9.548, 10.89], [6.634, 8.382, 7.387], [6.938, 0.91, 9.734], [3.826, 2.789, 8.702], [7.577, 7.901, 12.801], [9.465, 2.589, 8.154], [0.504, 2.255, 7.691], [8.725, 9.787, 14.265], [1.046, 8.81, 9.958], [0.215, 10.23, 7.648], [6.314, 6.822, 10.67], [9.564, 5.928, 5.967], [5.925, 9.34, 11.253], [0.152, 10.073, 6.013], [0.857, 6.278, 10.346], [9.339, 2.12, 9.756], [8.408, 1.641, 5.718], [4.251, 2.934, 7.162], [5.741, 6.997, 7.389], [5.033, 7.509, 12.986], [5.97, 5.375, 7.31], [7.142, 5.053, 6.246], [7.857, 4.735, 11.065], [5.689, 0.572, 5.98], [8.088, 7.968, 6.843], [10.138, 7.206, 8.278], [3.571, 1.573, 9.816], [2.034, 3.854, 10.711], [6.452, 5.221, 10.379], [8.391, 1.663, 7.353], [5.456, 3.681, 12.709], [6.766, 9.087, 8.829], [2.854, 0.858, 6.026], [1.548, 0.157, 5.353], [4.211, 0.313, 5.31], [3.504, 1.669, 11.464], [1.072, 7.358, 9.111], [9.233, 9.981, 9.912], [8.267, 0.743, 11.905], [1.856, 1.286, 9.714], [5.297, 4.578, 11.35], [4.683, 4.481, 6.863], [8.974, 8.512, 13.319], [3.122, 2.016, 13.077], [7.078, 1.363, 14.326], [0.444, 0.408, 11.639], [3.076, 2.492, 6.1], [8.424, 0.803, 10.295], [2.362, 7.19, 8.258], [6.43, 4.784, 8.745], [10.304, 4.114, 11.502], [9.149, 4.119, 7.758], [8.868, 4.418, 12.285], [2.651, 0.53, 7.636], [1.62, 5.646, 12.816], [9.586, 7.378, 6.744], [9.504, 0.503, 5.319], [8.792, 3.213, 5.319], [6.974, 1.133, 5.129], [4.504, 0.271, 9.529], [6.045, 9.573, 6.474], [5.961, 10.103, 9.819], [5.433, 1.809, 7.016], [8.686, 4.574, 6.264], [6.192, 2.336, 12.11], [7.519, 1.8, 12.847], [1.211, 5.104, 11.334], [1.196, 0.878, 8.27], [6.368, 4.211, 13.947], [10.424, 8.464, 5.847], [8.593, 2.775, 20.208], [8.183, 4.469, 16.152], [1.325, 2.755, 20.146], [8.29, 6.942, 18.435], [10.215, 1.359, 22.056], [7.552, 10.298, 15.815], [4.952, 8.023, 20.217], [1.095, 6.912, 16.141], [3.203, 4.174, 19.727], [1.575, 6.722, 18.316], [10.281, 9.482, 19.759], [6.588, 9.493, 19.677], [6.715, 5.138, 23.444], [3.183, 5.484, 18.107], [4.966, 9.09, 23.809], [4.918, 5.313, 19.896], [4.966, 7.722, 22.338], [1.678, 10.488, 19.82], [3.211, 3.887, 21.858], [6.715, 6.606, 22.05], [10.218, 3.887, 21.861], [10.214, 5.136, 23.447], [3.213, 1.358, 22.053], [5.061, 1.734, 18.227], [4.962, 3.841, 23.809], [1.468, 9.086, 23.81], [8.428, 10.498, 19.899], [10.214, 6.606, 22.054], [4.964, 2.787, 20.147], [1.467, 3.84, 23.821], [1.464, 1.029, 23.871], [8.465, 1.033, 23.87], [1.477, 7.948, 20.197], [8.461, 6.284, 23.868], [6.722, 3.885, 21.861], [4.966, 1.031, 23.863], [10.006, 5.64, 17.915], [4.966, 2.472, 22.337], [6.722, 9.135, 21.855], [10.151, 4.238, 19.822], [1.464, 7.721, 22.336], [1.464, 6.283, 23.868], [8.466, 7.723, 22.336], [4.932, 6.702, 18.253], [5.292, 2.331, 16.355], [8.485, 5.382, 19.97], [0.068, 8.247, 18.168], [3.19, 8.025, 18.175], [10.215, 10.383, 23.441], [3.251, 9.2, 19.783], [10.15, 3.074, 18.025], [8.558, 8.686, 16.735], [3.217, 6.607, 22.054], [6.717, 10.387, 23.44], [10.217, 9.136, 21.854], [8.286, 1.666, 16.462], [6.689, 4.287, 19.792], [8.555, 8.021, 20.096], [1.464, 2.474, 22.345], [8.467, 2.476, 22.343], [3.214, 10.383, 23.44], [8.47, 3.841, 23.82], [6.798, 2.88, 18.391], [1.377, 5.306, 19.821], [3.214, 5.136, 23.445], [6.719, 1.358, 22.05], [3.161, 2.705, 18.326], [4.967, 6.283, 23.871], [8.468, 9.09, 23.811], [8.44, 1.54, 18.518], [3.214, 9.135, 21.853], [2.941, 0.506, 17.155], [0.491, 4.258, 15.506], [4.997, 6.669, 16.269], [9.79, 4.259, 16.734], [6.764, 0.32, 18.008], [0.446, 5.892, 14.366], [2.61, 10.422, 15.494], [1.566, 2.414, 13.143], [0.844, 10.306, 15.572], [6.907, 3.061, 15.555], [9.228, 5.53, 13.346], [0.869, 2.294, 11.325], [8.621, 2.988, 12.999], [4.036, 3.306, 13.369], [4.791, 7.981, 14.88], [10.287, 0.542, 18.3], [6.573, 8.11, 18.284], [1.556, 1.493, 18.47], [5.868, 9.512, 15.381], [3.352, 0.844, 14.18], [9.915, 7.654, 14.398], [3.017, 8.773, 15.124], [6.757, 5.656, 18.22], [4.763, 0.044, 19.504], [10.469, 8.636, 16.116]]}, "structure_after_r2SCAN": {"cell_angstrom": [10.5, 10.5, 29.0], "elements": "O Si Si Si O O O Si O O O O O O O Si O O Si Si O O Si O O Si O O Si O Si O Si O Si O O O Si O O O O O Si Si O O O Si O O O O Si O O Si O O O O O Si O Si O Si Si Si O O O O O Hf O Hf O O Hf Hf Hf Hf Hf O O O Hf O O O O Hf O Hf O O O O O O O O O O O O O Hf O Hf Hf O Hf Hf O O O O Hf Hf O O O Hf O O Hf O Hf Hf Hf O O O Hf O O O O Hf O O O O Ge O Sn Ge O O Sn O Sn O O Sn O O Sn O O O O O O Sn", "tags": "111010100110101011000100100011101000011111101111011010101000010100111010111121111111212121222221221212221222122122211111211122211122221122122121111111111111111111111111", "positions_angstrom": [[9.809, 8.576, 11.897], [6.178, 7.931, 11.82], [10.433, 9.562, 10.792], [6.634, 8.382, 7.387], [6.905, 0.951, 9.644], [3.826, 2.789, 8.702], [7.465, 7.959, 12.83], [9.465, 2.589, 8.154], [0.504, 2.255, 7.691], [8.748, 9.87, 14.156], [1.039, 8.839, 9.921], [0.215, 10.23, 7.648], [6.393, 6.902, 10.581], [9.564, 5.928, 5.967], [5.937, 9.421, 11.216], [0.152, 10.073, 6.013], [1.024, 6.279, 10.184], [9.324, 2.154, 9.756], [8.408, 1.641, 5.718], [4.251, 2.934, 7.162], [5.741, 6.997, 7.389], [4.94, 7.537, 12.796], [5.97, 5.375, 7.31], [7.142, 5.053, 6.246], [7.864, 4.783, 10.994], [5.689, 0.572, 5.98], [8.088, 7.968, 6.843], [10.138, 7.206, 8.278], [3.566, 1.559, 9.774], [2.07, 3.797, 10.674], [6.47, 5.297, 10.322], [8.391, 1.663, 7.353], [5.451, 3.804, 12.6], [6.766, 9.087, 8.829], [2.854, 0.858, 6.026], [1.548, 0.157, 5.353], [4.211, 0.313, 5.31], [3.571, 1.674, 11.412], [1.149, 7.425, 8.972], [9.204, 10.026, 9.805], [8.197, 0.762, 11.816], [1.851, 1.273, 9.718], [5.278, 4.728, 11.28], [4.683, 4.481, 6.863], [8.9, 8.575, 13.205], [3.165, 2.096, 12.972], [7.028, 1.447, 14.179], [0.361, 0.413, 11.594], [3.076, 2.492, 6.1], [8.386, 0.828, 10.213], [2.391, 7.403, 8.076], [6.43, 4.784, 8.745], [10.342, 4.16, 11.389], [9.149, 4.119, 7.758], [8.912, 4.47, 12.168], [2.651, 0.53, 7.636], [1.696, 5.698, 12.666], [9.586, 7.378, 6.744], [9.504, 0.503, 5.319], [8.792, 3.213, 5.319], [6.974, 1.133, 5.129], [4.476, 0.25, 9.467], [6.045, 9.573, 6.474], [5.943, 10.134, 9.756], [5.433, 1.809, 7.016], [8.686, 4.574, 6.264], [6.199, 2.477, 11.976], [7.498, 1.882, 12.709], [1.291, 5.115, 11.188], [1.196, 0.878, 8.27], [6.388, 4.34, 13.814], [10.424, 8.464, 5.847], [8.62, 3.02, 19.942], [8.22, 4.635, 15.938], [1.372, 2.989, 19.886], [8.295, 7.17, 18.13], [10.25, 1.612, 21.78], [7.52, 10.433, 15.653], [4.975, 8.259, 19.958], [1.155, 7.089, 15.898], [3.226, 4.4, 19.45], [1.624, 6.941, 18.034], [10.318, 9.704, 19.484], [6.624, 9.694, 19.415], [6.75, 5.39, 23.168], [3.212, 5.678, 17.837], [5.002, 9.342, 23.533], [4.95, 5.53, 19.634], [5.002, 7.974, 22.062], [1.706, 10.73, 19.594], [3.246, 4.14, 21.582], [6.75, 6.858, 21.774], [10.254, 4.14, 21.585], [10.25, 5.389, 23.171], [3.248, 1.611, 21.777], [5.075, 1.936, 17.998], [4.998, 4.093, 23.533], [1.503, 9.339, 23.534], [8.457, 10.726, 19.647], [10.249, 6.859, 21.778], [4.993, 3.018, 19.877], [1.502, 4.092, 23.545], [1.5, 1.282, 23.595], [8.5, 1.286, 23.594], [1.522, 8.184, 19.932], [8.497, 6.537, 23.592], [6.757, 4.138, 21.585], [5.001, 1.284, 23.587], [10.021, 5.865, 17.644], [5.001, 2.724, 22.061], [6.758, 9.388, 21.579], [10.172, 4.492, 19.558], [1.5, 7.974, 22.059], [1.499, 6.536, 23.592], [8.501, 7.976, 22.06], [4.958, 6.898, 17.998], [5.315, 2.482, 16.132], [8.512, 5.62, 19.713], [0.202, 8.518, 17.885], [3.246, 8.229, 17.913], [10.25, 10.636, 23.165], [3.279, 9.435, 19.501], [10.186, 3.282, 17.796], [8.588, 8.798, 16.573], [3.252, 6.86, 21.778], [6.753, 10.639, 23.164], [10.252, 9.388, 21.578], [8.344, 1.833, 16.227], [6.731, 4.512, 19.515], [8.592, 8.256, 19.794], [1.5, 2.727, 22.069], [8.502, 2.728, 22.066], [3.25, 10.635, 23.164], [8.506, 4.094, 23.543], [6.827, 3.083, 18.13], [1.404, 5.537, 19.548], [3.249, 5.388, 23.169], [6.754, 1.61, 21.774], [3.185, 2.913, 18.057], [5.002, 6.536, 23.595], [8.504, 9.342, 23.535], [8.479, 1.76, 18.279], [3.25, 9.387, 21.577], [2.948, 0.635, 17.005], [0.566, 4.405, 15.317], [5.024, 6.786, 16.027], [9.829, 4.452, 16.498], [6.804, 0.507, 17.75], [0.509, 6.025, 14.167], [2.642, 10.548, 15.333], [1.589, 2.404, 13.074], [0.876, 10.475, 15.356], [6.959, 3.2, 15.376], [9.275, 5.587, 13.223], [0.832, 2.294, 11.282], [8.645, 3.032, 12.88], [4.036, 3.418, 13.255], [4.773, 8.097, 14.655], [10.323, 0.766, 18.065], [6.567, 8.32, 18.019], [1.583, 1.714, 18.234], [5.868, 9.6, 15.206], [3.471, 0.96, 14.093], [9.882, 7.729, 14.251], [3.016, 8.897, 14.942], [6.79, 5.859, 17.947], [4.812, 0.262, 19.263], [10.484, 8.811, 15.858]]}, "run_times": ["melt and quench of 2 cells with the learned potential PET-MAD, 64 runs (168 atoms): 3,478 to 8,667 s each on 4 vCPUs (AMD EPYC).", "r²SCAN relaxation, 128 runs (168 atoms): 98 to 833 s each on 16 vCPUs (AMD EPYC, Intel Xeon).", "HSE06 single point, 4 runs (168 atoms): 520 to 907 s each on 16 vCPUs (AMD EPYC, Intel Xeon)."]}